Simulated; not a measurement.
{"formula": "Sn2P2O7", "space_group": "P-1", "property": "relaxed structure and formation energy", "method": {"name": "r²SCAN", "program": "dft", "known_error": "On oxides and halides in our tests, it missed measured formation enthalpies by 0.07 eV per atom and volumes by 1% on average. Its competing phases and elements may have used any of our builds. Put on one zero, their energies agreed within 0.13 meV per atom in nine of ten, but about one magnetic run in fifty ended in another state."}, "notes": ["The values with spin–orbit coupling rest on a further run, with no atom moved. All the others leave it out.", "The hull is built from a list of measured and predicted phases of these elements, in the same method. Most of those were relaxed by a learned potential and then loosely by DFT, which in a few left the potential's cell as it was.", "A label such as Sn1 counts that element's sites, in the structure's order.", "The formation energy is relative to grey Sn, black P (measured enthalpies usually start from red P or else from white P, which lies higher) and O₂ molecules.", "The gap in r²SCAN is typically 20 to 30% too narrow, by our tests."], "structure": {"cell": {"a": 5.32, "b": 11.554, "c": 11.699, "alpha": 99.82, "beta": 98.19, "gamma": 97.97}, "sites": [["Sn", "2i", 0.1549, 0.341, 0.4662], ["Sn", "2i", 0.2294, 0.8631, 0.9698], ["Sn", "2i", 0.2854, 0.0053, 0.6444], ["Sn", "2i", 0.3113, 0.5584, 0.1297], ["P", "2i", 0.1824, 0.2161, 0.8473], ["P", "2i", 0.1961, 0.7642, 0.3496], ["P", "2i", 0.2974, 0.62, 0.7626], ["P", "2i", 0.303, 0.1727, 0.2395], ["O", "2i", 0.0345, 0.7678, 0.0833], ["O", "2i", 0.0937, 0.2531, 0.7226], ["O", "2i", 0.1344, 0.5979, 0.6403], ["O", "2i", 0.1349, 0.1791, 0.3353], ["O", "2i", 0.1514, 0.1249, 0.1167], ["O", "2i", 0.1534, 0.7593, 0.4752], ["O", "2i", 0.1817, 0.6939, 0.8545], ["O", "2i", 0.2295, 0.0882, 0.8171], ["O", "2i", 0.3335, 0.8847, 0.3389], ["O", "2i", 0.3196, 0.6602, 0.2996], ["O", "2i", 0.3533, 0.5035, 0.7947], ["O", "2i", 0.429, 0.3009, 0.9056], ["O", "2i", 0.4217, 0.3105, 0.2458], ["O", "2i", 0.4695, 0.8913, 0.7382]], "relaxed_in": "r²SCAN", "before_relaxation": {"source": "a measured one from the Crystallography Open Database", "space_group": "P-1", "cell": {"a": 5.278, "b": 11.541, "c": 11.636, "alpha": 102.91, "beta": 99.3, "gamma": 98.9}, "sites": [["Sn", "2i", 0.1773, 0.349, 0.4807], ["Sn", "2i", 0.2308, 0.8672, 0.9733], ["Sn", "2i", 0.2714, 0.0046, 0.6426], ["Sn", "2i", 0.3072, 0.5448, 0.1325], ["P", "2i", 0.1857, 0.2304, 0.8552], ["P", "2i", 0.2054, 0.7679, 0.3538], ["P", "2i", 0.2856, 0.6203, 0.7515], ["P", "2i", 0.309, 0.1676, 0.2446], ["O", "2i", 0.0357, 0.7663, 0.0777], ["O", "2i", 0.0828, 0.2584, 0.7283], ["O", "2i", 0.1041, 0.5863, 0.6285], ["O", "2i", 0.1438, 0.1771, 0.3401], ["O", "2i", 0.1482, 0.1195, 0.1179], ["O", "2i", 0.1476, 0.7539, 0.4746], ["O", "2i", 0.1745, 0.6951, 0.847], ["O", "2i", 0.2682, 0.1088, 0.8237], ["O", "2i", 0.3324, 0.8966, 0.3601], ["O", "2i", 0.3537, 0.6752, 0.2998], ["O", "2i", 0.3567, 0.5067, 0.7806], ["O", "2i", 0.4184, 0.3333, 0.9196], ["O", "2i", 0.4408, 0.3066, 0.2592], ["O", "2i", 0.472, 0.9006, 0.7394]]}}, "values": {"formation_energy_eV_per_atom": -2.061, "energy_above_hull_meV_per_atom": 0, "cohesive_energy_eV_per_atom": 5.08, "band_gap_eV": 3.78, "gap_is_direct": false, "least_direct_gap_eV": 3.83, "density_g_per_cm3": 3.95, "volume_Å3_per_atom": 15.71, "magnetic_order": "none", "formation_energy_with_spin_orbit_eV_per_atom": -2.055, "band_gap_with_spin_orbit_eV": 3.76, "least_direct_gap_with_spin_orbit_eV": 3.81, "dimensions_of_bonding": 3, "is_polar": false, "nearest_neighbours_Å": {"P–O": 1.51, "Sn–O": 2.11}, "neighbours": {"Sn1, Sn2 and Sn4": "3 O at 2.12 to 2.19 Å [SnO₃ trigonal pyramid]", "Sn3": "4 O (3 at 2.11 to 2.20 and 1 at 2.93 Å) [SnO₃ trigonal pyramid; 1 more O at 3.10 Å]", "P1, P2, P3 and P4": "4 O at 1.51 to 1.62 Å", "O1, O3, O5, O6, O7, O8, O9, O10, O11, O12 and O14": "1 P at 1.51 to 1.53 Å and 1 Sn at 2.11 to 2.20 Å (P–O–Sn 123 to 149°)", "O2 and O13": "2 P at 1.61 to 1.62 Å (127 to 134° apart)", "O4": "1 P at 1.53 Å and 2 Sn at 2.19 and 2.93 Å"}, "shortest_distances_of_other_pairs_Å": {"Sn–P": 3.26, "Sn–Sn": 3.86}, "lowest_mixture_of_other_formulas": [{"formula": "Sn3(PO4)2", "space_group": "P2_1/c", "share_of_atoms": 0.636, "formation_energy_eV_per_atom": -1.993, "structure_is_from": "the Materials Project"}, {"formula": "SnP2O7", "space_group": "P-1", "share_of_atoms": 0.35, "formation_energy_eV_per_atom": -2.238, "structure_is_from": "the Materials Project"}, {"formula": "P", "share_of_atoms": 0.014}], "energy_above_that_mixture_meV_per_atom": -10}, "measured": ["Measured at 293 K: a = 5.278 Å, b = 11.541 Å, c = 11.636 Å, α = 102.91°, β = 99.30° and γ = 98.90° (Chernaya et al., Chemistry of Materials, 2004; COD 4000542). The relaxed volume is 3.5% larger. In the measured cell, the relaxed fractional coordinates put the farthest atom 0.39 Å from its measured place.", "Measured on Sn2P2O7 (amorphous): density 4.009 g/cm³ (288.6 K).", "Measured on Sn2P2O7 (amorphous): density 4.009 g/cm³ (289.6 K, amorphous powder).", "Measured: volume 15.19 Å³/atom (293 K, diffraction)."], "notes_on_the_results": {"notes": ["DFT reaches this structure both by itself and after a learned potential has taken the relaxation's first steps. No distortion of lower symmetry was looked for, except any that an order of spins or orbitals brings, so the crystal may be unstable against one.", "Through its 3 O, Sn1 shares corners with 1 Sn (Sn–O–Sn 111°) and 3 P. Through their 3 O, Sn2 and Sn4 each share corners with 3 P. Through its 4 O, Sn3 shares corners with 1 Sn (Sn–O–Sn 111°) and 4 P. Through their 4 O, P1 to P3 each share corners with 3 Sn and 1 P (P–O–P 127 to 134°). Through its 4 O, P4 shares corners with 4 Sn and 1 P (P–O–P 134°).", "Another structure of this formula, one from the Materials Project in space group P-1 too, lies 5 meV per atom above the crystal, which counts as a tie, and its volume is about 6% larger.", "The relaxed crystal is itself among the listed phases, one from the Materials Project, and the Materials Project or the COD lists a sample in its space group.", "No moments survive from a start with parallel spins.", "The band gap is indirect, from a point near k = (0.26, 0.28, −0.56) to the zone-boundary point k = (−0.5, 0.5, 0.5). The least direct gap lies at the zone-boundary point k = (−0.5, 0.5, 0.5). Here k is in the reciprocal axes of the conventional cell."]}, "run_times": {"relaxation_and_ground_state": ["The learned potential PET-MAD, first guess at the structure, which DFT may not use (44 atoms): 20 s on 4 vCPUs (Intel Xeon).", "r²SCAN single point, 4 runs (44 atoms): from 10 s (12 k-points) to 30 s (63 k-points) on 16 vCPUs (AMD EPYC), summing to 76 s.", "r²SCAN relaxation, 3 runs (44 atoms, 8 steps): from 24 s (12 k-points) to 33 s (16 k-points) on 16 vCPUs (AMD EPYC), summing to 89 s.", "r²SCAN single point with band energies, 3 runs (44 atoms, 16 k-points): from 17 s (bands at 15 k-points) to 40 s (bands at 96 k-points) on 16 vCPUs (AMD EPYC), summing to 76 s.", "r²SCAN+SOC single point with band energies (44 atoms, 12 k-points, bands at 15 k-points): 45 s on 16 vCPUs (AMD EPYC).", "Together these used 78 vCPU-minutes."]}}